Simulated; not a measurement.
{"formula": "Cu2GaAlSe2S2", "space_group": "C2", "property": "point defect", "of": {"defect": "Mg on Cu's site", "site": ["Cu", "2a", 0, 0, 0]}, "method": {"name": "r²SCAN supercell at one k-point, searched from several starting structures in PBEsol, corrected for its size, and set against HSE06's band edges", "program": "VASP 6.6.1, with our DFT code for the band edges and the permittivity, and pydefect 0.10.1 for the correction"}, "notes": ["The remaining notes are on the crystal's structure and ground state.", "r²SCAN puts Cu's and Ag's filled d levels too high, so such a compound's gap is typically 0.6 to 1.1 eV too narrow, and can close."], "caution": "Some of these results are doubtful; see the notes after them.", "structure": {"cell": {"a": 7.705, "b": 10.788, "c": 5.462, "beta": 135.1}, "sites": [["Cu", "2a", 0, 0, 0], ["Cu", "2b", 0, 0.2795, 0.5], ["Ga", "2a", 0, 0.5131, 0], ["Al", "2b", 0, 0.7711, 0.5], ["Se", "4c", 0.2442, 0.1417, 0.9971], ["S", "4c", 0.249, 0.8897, 0.5072]], "relaxed_in": "r²SCAN", "starting_structure": "a calculated one from the Materials Project"}, "values": {"host_band_gap_eV": 2.17, "stable_charges": [1, -1], "further_charges_may_be_stable": true, "transition_levels": [{"charges": "+1/-1", "above_valence_band_eV": 2.1, "below_conduction_band_eV": 0.07}], "formation_energy_with_fermi_level_at_valence_band_top_eV": {"+1": -0.56, "-1": 3.64}, "formation_energy_with_fermi_level_in_mid_gap_eV": 0.52, "growth_for_these_energies": {"favours_the_defect": "most", "chemical_potentials_from_elements_at_0_K_eV": {"Mg": -2.04, "Cu": 0.0}, "in_equilibrium_with": ["the phases into which the crystal would decompose, in its place", "elemental Cu", "solid CuAlS₂ from the Materials Project", "solid MgAl₂S₄ from the Materials Project"]}}, "ground_state": {"method": "r²SCAN", "program": "our DFT code", "energy_above_hull_meV_per_atom": 30, "magnetic_order": "none"}, "notes_on_the_results": {"notes": ["Charges from +1 to −1 were calculated, in a supercell of 48 atoms whose images lie 10.2 Å apart. There, at one mean-value k-point, away from Γ, VASP relaxed 13 defect structures with PBEsol, and then, with r²SCAN, the best at each charge that the defect held. A relaxation stops, often at its first step in the second functional, once it is predicted to gain under 4 meV more in the first or 8 meV in the second, and that gain is counted. One that runs out of steps may have up to 50 meV left. The size correction (after Kumagai and Oba) uses a static permittivity of 9.2 to 9.9 by axis. Of two sites it is on the one that is lowest at a charge of +1, by 0.00 eV in PBEsol. Its other charges were started only there, and on another site its levels may differ.", "Aligned by the mean electrostatic potential, HSE06's valence-band top lies 0.70 eV below r²SCAN's, and its conduction-band bottom 0.13 eV above r²SCAN's, whose gap is 1.34 eV with the supercell's settings. Unless it is said below, a deep level stays put while those edges move, so its depth changes by that edge's shift.", "The level (+1/−1) takes more than one electron at once, but there the charge 0 lies 0.04 eV higher by a hydrogen-like estimate, so near that a negative U isn't shown.", "At a charge of +1, it has 2 S at 2.42 Å and 2 Se at 2.50 Å, where Cu had 2 S at 2.29 Å and 2 Se at 2.43 Å. At a charge of −1, it has 2 S at 2.46 Å, 2 Se at 2.51 to 2.59 Å and 1 Ga at 2.73 Å, where Cu had 2 S at 2.29 Å and 2 Se at 2.43 Å, and one Ga atom has moved 1.2 Å towards the defect's site.", "These energies put the crystal 30 meV per atom above its competing phases of other formulas, which is within the functional's error, so it is taken as level with them, which narrows the chemical potentials' range or fixes them.", "At a charge of −1 at least one starting structure didn't settle, or rearranged the whole cell, and is left out.", "With the Fermi level less than 0.56 eV above the valence-band top its energy is below zero, so it would form until it had pushed the Fermi level back.", "The level (+1/−1) lies so near the conduction-band bottom that the charge −1 may not be stable. This Mg has its usual valence at a charge of +1, so at −1 the last electrons may be trapped on the host's atoms beside it, or lie in its own 3s shell. Only the nearest neighbours are listed, so longer bonds may be left out."], "on_the_method": {"known_error": "Twenty donors' levels were 0.15 eV from measured ones on average, but the seven deeper than 0.1 eV were 0.4 off and the worst 1.4; formation energies were 0.5 eV off for Schottky and Frenkel pairs, nearly all in halides, and a like calculation of neutral oxygen vacancies was 0.8 eV off."}}, "run_times": {"this_property": ["Our DFT code, r²SCAN single point (8 atoms, 75 k-points): 11 s on 4 vCPUs (Intel Xeon 6975P-C).", "Our DFT code, HSE06 single point with band energies (8 atoms, 112 k-points, bands at 3 k-points): 2.0 min on 16 vCPUs (AMD EPYC).", "Our DFT code, r²SCAN single point with band energies (8 atoms, 128 k-points, bands at 4 k-points): 14 s on 4 vCPUs (AMD EPYC).", "Our DFT code, r²SCAN DFPT Γ-point phonons, permittivity and Born charges with their ground state (8 atoms, 128 k-points, further k-points of its own for the field's response): 93 s on 16 vCPUs (AMD EPYC).", "pydefect, finite-size charge corrections, 18 runs: 2 to 3 s each on 4 vCPUs (AMD EPYC), summing to 49 s.", "Its runs, timed or not, include those on the perfect crystal, and any on an element, but not those behind its hull of competing phases."]}}